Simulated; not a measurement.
{"formula": "Cu2MnTe2", "space_group": "F-43m", "property": "a calculation that gave no result", "of": {"calculation": "the electrons' response", "settings": {"functional": "hse06"}}, "method": {"name": "the electrons' response in HSE06, for the crystal as relaxed in r²SCAN", "program": "dft"}, "notes": ["The remaining notes are on the crystal's structure and ground state.", "With spin–orbit coupling a gap in r²SCAN is usually too narrow, so it needn't be nearer the real one than the gap without.", "r²SCAN can choose the wrong magnetic order, or give one to a crystal that really has none."], "caution": "The crystal's structure or ground state is in some doubt; see the notes after the results.", "structure": {"cell": {"a": 12.035}, "sites": [["Cu", "4a", 0, 0, 0], ["Cu", "4c", 0.25, 0.25, 0.25], ["Cu", "24f", 0.2484, 0, 0], ["Mn", "16e", 0.6259, 0.6259, 0.6259], ["Te", "16e", 0.3729, 0.3729, 0.3729], ["Te", "16e", 0.8711, 0.8711, 0.8711]], "relaxed_in": "r²SCAN", "starting_structure": "a calculated one from the Materials Project"}, "ground_state": {"method": "r²SCAN", "program": "dft", "energy_above_hull_meV_per_atom": 39, "magnetic_order": "antiferromagnetic"}, "notes_on_the_results": {"notes": ["It was stopped before it finished.", "The remaining notes are on the crystal's structure and ground state.", "In its magnetic order, a distortion strains the crystal by up to 0.3% and shifts atoms by up to 0.01 Å, which is averaged out in the structure that is given.", "The ground state's band edges weren't searched for again with spin–orbit coupling, so its gap with that may be too wide.", "Without a U, the gap in r²SCAN of a compound with moments on an open d shell can be several times too narrow."]}, "run_times": {"this_calculation": ["HSE06 single point (40 atoms, 16 k-points, spin-polarised): 7.3 min on 16 vCPUs (Intel Xeon).", "HSE06 DFPT permittivity and Born charges with their ground state, unfinished (40 atoms, 16 k-points, spin-polarised): 10 h on 32 vCPUs (Intel Xeon).", "Together these used 322 vCPU-hours."]}}